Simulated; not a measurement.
{"material": "amorphous Be₀.₅Lu₀.₅O₁.₀₇N₀.₁₂ on GaN", "family": "amorphous insulators on GaN and silicon carbide", "design": {"channel": "GaN", "host": "Lu", "guest": "Be", "share": 0.5, "nitrogen": 0.1}, "what": "one periodic stack of amorphous Be₀.₅Lu₀.₅O₁.₀₇N₀.₁₂ and GaN(0001), with two interfaces", "formula": "Be28Ga120Lu28H18N128O67", "method": "Quenched from the melt with the learned potential PET-MAD, and partly relaxed in r²SCAN with the channel's inner planes held. The barriers use this stack's line-up, HSE06 edges for the channel, and dielectric-dependent PBE0 edges for the vibrating glass. The channel is two mirrored halves, whose backs are capped with hydrogen and face each other across a gap.", "check_against_measurements": {"summary": "Barriers for holes were compared with 18 photoemission values from three groups, mostly of simple oxides on GaN. A change of insulator within one group's values was 0.63 eV off, against 1.03 eV for predicting no change, but among the metal oxides alone it was hardly better than predicting no change. Barriers for electrons failed the same check (1.6 eV off, no better than no change), and oxynitrides, the interface's own dipole and the other properties are unchecked.", "properties": {"barrier for holes": {"bar": "missed, with an error in a change of 0.63 eV, where 0.5 was allowed and predicting no change gives 1.03", "least_change_taken_as_resolved": "0.65 eV"}}, "failed": {"barrier for electrons": "an error in a change of 1.63 eV, against a bar of 0.50 and 1.60 for predicting no change"}}, "known_limit": "Against 12 measured cases on GaN and SiC, ten of this method's conduction edges were within about 0.8 eV, as often high as low. MgO's was about 3 eV too low, and that of an oxide of Al and Ti 1.5 eV too high. So a change in the barrier for electrons between insulators was no better than predicting none.", "caveats": ["By our own rule, a cell is partly crystallised if its cations' strongest Bragg peak is over half a perfect crystal's. Glassy ones have 0.15 to 0.4 of it, and some lie between.", "The hybrid's gaps of these glasses can miss those of real films by about 2 eV either way. Silica's is 9.9 eV against a measured 8.9 (Afanas'ev and Stesmans, 2000), and MgO's barriers on GaN are 2.3 eV for holes and 0.1 for electrons, against a measured 1.2 and 2.8 (Supardan and colleagues, 2019)."], "quench_ps": 14.7, "partly_crystallised": false, "strongest_bragg_peak_of_the_cations": 0.14, "barriers_ev": {"electrons": 2.257, "holes": -0.031}, "r2scan_gap_at_one_k_point_ev": 1.303, "largest_force_left_ev_angstrom": 0.636, "structure_from_learned_potential": {"lattice_angstrom": [[9.567, 5.524, 0.0], [-9.567, 5.524, 0.0], [0.0, 0.0, 44.531]], "sites_fractional": [["Ga", 0.996, 0.4999, 0.6289], ["Ga", 0.165, 0.8392, 0.6315], ["Ga", 0.0016, 0.005, 0.6311], ["Ga", 0.1649, 0.3363, 0.6282], ["Ga", 0.3296, 0.6674, 0.6303], ["Ga", 0.334, 0.1705, 0.6281], ["Ga", 0.4954, 0.4939, 0.6314], ["Ga", 0.6582, 0.8332, 0.6302], ["Ga", 0.4964, 0.9976, 0.6299], ["Ga", 0.6727, 0.3298, 0.6278], ["Ga", 0.8279, 0.6712, 0.6275], ["Ga", 0.8337, 0.1649, 0.6287], ["N", 0.163, 0.6699, 0.617], ["N", 0.3314, 0.0008, 0.6159], ["N", 0.1663, 0.1701, 0.6147], ["N", 0.3336, 0.502, 0.6163], ["N", 0.4938, 0.8314, 0.6149], ["N", 0.5052, 0.3346, 0.6158], ["N", 0.6568, 0.6649, 0.6159], ["N", 0.8308, 0.9957, 0.6166], ["N", 0.6651, 0.1599, 0.6146], ["N", 0.832, 0.5038, 0.615], ["N", 0.9997, 0.838, 0.6159], ["N", 0.9974, 0.3348, 0.6145], ["Ga", 0.1665, 0.6676, 0.5721], ["Ga", 0.3331, 0.9996, 0.5718], ["Ga", 0.1662, 0.1667, 0.5713], ["Ga", 0.334, 0.5007, 0.5719], ["Ga", 0.4994, 0.8331, 0.5715], ["Ga", 0.5008, 0.334, 0.5715], ["Ga", 0.6645, 0.6663, 0.5718], ["Ga", 0.8332, 0.999, 0.572], ["Ga", 0.6662, 0.165, 0.571], ["Ga", 0.8334, 0.5006, 0.5711], ["Ga", 0.0009, 0.8348, 0.5718], ["Ga", 0.9997, 0.3335, 0.571], ["N", 0.0, 0.5, 0.5574], ["N", 0.1667, 0.8333, 0.5574], ["N", 0.0, 0.0, 0.5574], ["N", 0.1667, 0.3333, 0.5574], ["N", 0.3333, 0.6667, 0.5574], ["N", 0.3333, 0.1667, 0.5574], ["N", 0.5, 0.5, 0.5574], ["N", 0.6667, 0.8333, 0.5574], ["N", 0.5, 0.0, 0.5574], ["N", 0.6667, 0.3333, 0.5574], ["N", 0.8333, 0.6667, 0.5574], ["N", 0.8333, 0.1667, 0.5574], ["Ga", 0.0, 0.5, 0.5134], ["Ga", 0.1667, 0.8333, 0.5134], ["Ga", 0.0, 0.0, 0.5134], ["Ga", 0.1667, 0.3333, 0.5134], ["Ga", 0.3333, 0.6667, 0.5134], ["Ga", 0.3333, 0.1667, 0.5134], ["Ga", 0.5, 0.5, 0.5134], ["Ga", 0.6667, 0.8333, 0.5134], ["Ga", 0.5, 0.0, 0.5134], ["Ga", 0.6667, 0.3333, 0.5134], ["Ga", 0.8333, 0.6667, 0.5134], ["Ga", 0.8333, 0.1667, 0.5134], ["N", 0.1667, 0.6667, 0.499], ["N", 0.3333, 1.0, 0.499], ["N", 0.1667, 0.1667, 0.499], ["N", 0.3333, 0.5, 0.499], ["N", 0.5, 0.8333, 0.499], ["N", 0.5, 0.3333, 0.499], ["N", 0.6667, 0.6667, 0.499], ["N", 0.8333, 1.0, 0.499], ["N", 0.6667, 0.1667, 0.499], ["N", 0.8333, 0.5, 0.499], ["N", 0.0, 0.8333, 0.499], ["N", 1.0, 0.3333, 0.499], ["Ga", 0.1667, 0.6667, 0.4551], ["Ga", 0.3333, 1.0, 0.4551], ["Ga", 0.1667, 0.1667, 0.4551], ["Ga", 0.3333, 0.5, 0.4551], ["Ga", 0.5, 0.8333, 0.4551], ["Ga", 0.5, 0.3333, 0.4551], ["Ga", 0.6667, 0.6667, 0.4551], ["Ga", 0.8333, 1.0, 0.4551], ["Ga", 0.6667, 0.1667, 0.4551], ["Ga", 0.8333, 0.5, 0.4551], ["Ga", 0.0, 0.8333, 0.4551], ["Ga", 1.0, 0.3333, 0.4551], ["N", 0.0, 0.5, 0.4407], ["N", 0.1667, 0.8333, 0.4407], ["N", 0.0, 0.0, 0.4407], ["N", 0.1667, 0.3333, 0.4407], ["N", 0.3333, 0.6667, 0.4407], ["N", 0.3333, 0.1667, 0.4407], ["N", 0.5, 0.5, 0.4407], ["N", 0.6667, 0.8333, 0.4407], ["N", 0.5, 0.0, 0.4407], ["N", 0.6667, 0.3333, 0.4407], ["N", 0.8333, 0.6667, 0.4407], ["N", 0.8333, 0.1667, 0.4407], ["Ga", 0.0, 0.5, 0.3968], ["Ga", 0.1667, 0.8333, 0.3968], ["Ga", 0.0, 0.0, 0.3968], ["Ga", 0.1667, 0.3333, 0.3968], ["Ga", 0.3333, 0.6667, 0.3968], ["Ga", 0.3333, 0.1667, 0.3968], ["Ga", 0.5, 0.5, 0.3968], ["Ga", 0.6667, 0.8333, 0.3968], ["Ga", 0.5, 0.0, 0.3968], ["Ga", 0.6667, 0.3333, 0.3968], ["Ga", 0.8333, 0.6667, 0.3968], ["Ga", 0.8333, 0.1667, 0.3968], ["N", 0.1667, 0.6667, 0.3824], ["N", 0.3333, 1.0, 0.3824], ["N", 0.1667, 0.1667, 0.3824], ["N", 0.3333, 0.5, 0.3824], ["N", 0.5, 0.8333, 0.3824], ["N", 0.5, 0.3333, 0.3824], ["N", 0.6667, 0.6667, 0.3824], ["N", 0.8333, 1.0, 0.3824], ["N", 0.6667, 0.1667, 0.3824], ["N", 0.8333, 0.5, 0.3824], ["N", 0.0, 0.8333, 0.3824], ["N", 1.0, 0.3333, 0.3824], ["H", 0.3333, 1.0, 0.3595], ["H", 0.1667, 0.1667, 0.3595], ["H", 0.3333, 0.5, 0.3595], ["H", 0.5, 0.8333, 0.3595], ["H", 0.6667, 0.6667, 0.3595], ["H", 0.6667, 0.1667, 0.3595], ["H", 0.8333, 0.5, 0.3595], ["H", 0.0, 0.8333, 0.3595], ["H", 1.0, 0.3333, 0.3595], ["Ga", 0.9949, 0.4978, 0.9969], ["Ga", 0.1681, 0.8426, 0.9957], ["Ga", 0.9984, 0.9997, 0.0005], ["Ga", 0.1704, 0.3369, 0.0018], ["Ga", 0.3335, 0.6658, 0.0022], ["Ga", 0.3309, 0.1691, 0.0012], ["Ga", 0.4995, 0.4983, 0.0014], ["Ga", 0.6735, 0.8346, 0.0049], ["Ga", 0.4988, 0.997, 0.9994], ["Ga", 0.662, 0.3314, 0.0013], ["Ga", 0.8284, 0.6594, 0.998], ["Ga", 0.8375, 0.1687, 0.0028], ["N", 0.1628, 0.6695, 0.011], ["N", 0.3349, 0.0015, 0.0136], ["N", 0.1618, 0.1662, 0.0155], ["N", 0.335, 0.5012, 0.0162], ["N", 0.5019, 0.8339, 0.0148], ["N", 0.4984, 0.3313, 0.0157], ["N", 0.6674, 0.6628, 0.0149], ["N", 0.8381, 0.0043, 0.0168], ["N", 0.666, 0.1645, 0.0137], ["N", 0.8321, 0.498, 0.0139], ["N", 0.9959, 0.8293, 0.0123], ["N", 0.003, 0.3387, 0.014], ["Ga", 0.165, 0.6673, 0.057], ["Ga", 0.3332, 0.9997, 0.0578], ["Ga", 0.1658, 0.1664, 0.0589], ["Ga", 0.3339, 0.5, 0.0593], ["Ga", 0.4999, 0.8338, 0.0589], ["Ga", 0.4997, 0.3328, 0.059], ["Ga", 0.6672, 0.665, 0.0588], ["Ga", 0.8351, 0.0012, 0.0598], ["Ga", 0.666, 0.1661, 0.0584], ["Ga", 0.8338, 0.5003, 0.0579], ["Ga", 0.9995, 0.8323, 0.0573], ["Ga", 0.001, 0.3351, 0.0584], ["N", 0.0, 0.5, 0.0727], ["N", 0.1667, 0.8333, 0.0727], ["N", 0.0, 0.0, 0.0727], ["N", 0.1667, 0.3333, 0.0727], ["N", 0.3333, 0.6667, 0.0727], ["N", 0.3333, 0.1667, 0.0727], ["N", 0.5, 0.5, 0.0727], ["N", 0.6667, 0.8333, 0.0727], ["N", 0.5, 0.0, 0.0727], ["N", 0.6667, 0.3333, 0.0727], ["N", 0.8333, 0.6667, 0.0727], ["N", 0.8333, 0.1667, 0.0727], ["Ga", 0.0, 0.5, 0.1166], ["Ga", 0.1667, 0.8333, 0.1166], ["Ga", 0.0, 0.0, 0.1166], ["Ga", 0.1667, 0.3333, 0.1166], ["Ga", 0.3333, 0.6667, 0.1166], ["Ga", 0.3333, 0.1667, 0.1166], ["Ga", 0.5, 0.5, 0.1166], ["Ga", 0.6667, 0.8333, 0.1166], ["Ga", 0.5, 0.0, 0.1166], ["Ga", 0.6667, 0.3333, 0.1166], ["Ga", 0.8333, 0.6667, 0.1166], ["Ga", 0.8333, 0.1667, 0.1166], ["N", 0.1667, 0.6667, 0.131], ["N", 0.3333, 1.0, 0.131], ["N", 0.1667, 0.1667, 0.131], ["N", 0.3333, 0.5, 0.131], ["N", 0.5, 0.8333, 0.131], ["N", 0.5, 0.3333, 0.131], ["N", 0.6667, 0.6667, 0.131], ["N", 0.8333, 1.0, 0.131], ["N", 0.6667, 0.1667, 0.131], ["N", 0.8333, 0.5, 0.131], ["N", 0.0, 0.8333, 0.131], ["N", 1.0, 0.3333, 0.131], ["Ga", 0.1667, 0.6667, 0.175], ["Ga", 0.3333, 1.0, 0.175], ["Ga", 0.1667, 0.1667, 0.175], ["Ga", 0.3333, 0.5, 0.175], ["Ga", 0.5, 0.8333, 0.175], ["Ga", 0.5, 0.3333, 0.175], ["Ga", 0.6667, 0.6667, 0.175], ["Ga", 0.8333, 1.0, 0.175], ["Ga", 0.6667, 0.1667, 0.175], ["Ga", 0.8333, 0.5, 0.175], ["Ga", 0.0, 0.8333, 0.175], ["Ga", 1.0, 0.3333, 0.175], ["N", 0.0, 0.5, 0.1893], ["N", 0.1667, 0.8333, 0.1893], ["N", 0.0, 0.0, 0.1893], ["N", 0.1667, 0.3333, 0.1893], ["N", 0.3333, 0.6667, 0.1893], ["N", 0.3333, 0.1667, 0.1893], ["N", 0.5, 0.5, 0.1893], ["N", 0.6667, 0.8333, 0.1893], ["N", 0.5, 0.0, 0.1893], ["N", 0.6667, 0.3333, 0.1893], ["N", 0.8333, 0.6667, 0.1893], ["N", 0.8333, 0.1667, 0.1893], ["Ga", 0.0, 0.5, 0.2333], ["Ga", 0.1667, 0.8333, 0.2333], ["Ga", 0.0, 0.0, 0.2333], ["Ga", 0.1667, 0.3333, 0.2333], ["Ga", 0.3333, 0.6667, 0.2333], ["Ga", 0.3333, 0.1667, 0.2333], ["Ga", 0.5, 0.5, 0.2333], ["Ga", 0.6667, 0.8333, 0.2333], ["Ga", 0.5, 0.0, 0.2333], ["Ga", 0.6667, 0.3333, 0.2333], ["Ga", 0.8333, 0.6667, 0.2333], ["Ga", 0.8333, 0.1667, 0.2333], ["N", 0.1667, 0.6667, 0.2477], ["N", 0.3333, 1.0, 0.2477], ["N", 0.1667, 0.1667, 0.2477], ["N", 0.3333, 0.5, 0.2477], ["N", 0.5, 0.8333, 0.2477], ["N", 0.5, 0.3333, 0.2477], ["N", 0.6667, 0.6667, 0.2477], ["N", 0.8333, 1.0, 0.2477], ["N", 0.6667, 0.1667, 0.2477], ["N", 0.8333, 0.5, 0.2477], ["N", 0.0, 0.8333, 0.2477], ["N", 1.0, 0.3333, 0.2477], ["H", 0.3333, 1.0, 0.2706], ["H", 0.1667, 0.1667, 0.2706], ["H", 0.3333, 0.5, 0.2706], ["H", 0.5, 0.8333, 0.2706], ["H", 0.6667, 0.6667, 0.2706], ["H", 0.6667, 0.1667, 0.2706], ["H", 0.8333, 0.5, 0.2706], ["H", 0.0, 0.8333, 0.2706], ["H", 1.0, 0.3333, 0.2706], ["Be", 0.2749, 0.6735, 0.892], ["O", 0.8168, 0.6937, 0.6682], ["Be", 0.8104, 0.4688, 0.9468], ["Lu", 0.5988, 0.0716, 0.8064], ["Be", 0.6128, 0.5072, 0.7428], ["O", 0.4812, 0.4694, 0.961], ["O", 0.8427, 0.2179, 0.8962], ["O", 0.7015, 0.3008, 0.6681], ["O", 0.2384, 0.6733, 0.8538], ["O", 0.3848, 0.0044, 0.7921], ["O", 0.515, 0.1286, 0.7232], ["Be", 0.3329, 0.3399, 0.9502], ["O", 0.1527, 0.8658, 0.6741], ["Be", 0.8652, 0.2424, 0.7881], ["N", 0.2035, 0.5171, 0.9104], ["O", 0.9761, 0.4856, 0.671], ["O", 0.9701, 0.7869, 0.7359], ["Lu", 0.7051, 0.2906, 0.8706], ["Lu", 0.0254, 0.3261, 0.9289], ["Lu", 0.9702, 0.603, 0.8903], ["O", 0.3068, 0.2186, 0.8643], ["Lu", 0.762, 0.917, 0.8276], ["O", 0.197, 0.0668, 0.9127], ["N", 0.9138, 0.7742, 0.8858], ["Lu", 0.5346, 0.8074, 0.9386], ["N", 0.457, 0.8028, 0.8938], ["Be", 0.258, 0.4199, 0.8936], ["O", 0.9906, 0.0029, 0.9571], ["O", 0.0853, 0.9929, 0.8272], ["O", 0.785, 0.9726, 0.9178], ["O", 0.1182, 0.2527, 0.8927], ["O", 0.0395, 0.054, 0.6723], ["O", 0.6232, 0.8958, 0.7854], ["O", 0.4215, 0.5281, 0.7903], ["O", 0.7674, 0.4362, 0.9098], ["O", 0.2839, 0.4881, 0.7326], ["O", 0.3247, 0.6777, 0.6726], ["O", 0.6554, 0.4901, 0.7764], ["O", 0.8071, 0.618, 0.9546], ["Be", 0.2646, 0.5317, 0.9435], ["O", 0.7273, 0.4931, 0.7182], ["N", 0.2263, 0.0779, 0.7185], ["O", 0.4385, 0.3012, 0.8038], ["Lu", 0.0025, 0.2807, 0.8515], ["Lu", 0.281, 0.3099, 0.7043], ["O", 0.9827, 0.3226, 0.7648], ["O", 0.2277, 0.8386, 0.7508], ["O", 0.3436, 0.4715, 0.8639], ["O", 0.8554, 0.1601, 0.8162], ["Lu", 0.0195, 0.0183, 0.7382], ["O", 0.9006, 0.0452, 0.8638], ["Lu", 0.8334, 0.4273, 0.752], ["Lu", 0.5518, 0.3066, 0.6959], ["Be", 0.044, 0.032, 0.7971], ["O", 0.8366, 0.2891, 0.7164], ["O", 0.6122, 0.6805, 0.9114], ["N", 0.6398, 0.6745, 0.741], ["O", 0.7201, 0.8579, 0.9649], ["Be", 0.179, 0.0421, 0.683], ["O", 0.9703, 0.6226, 0.7795], ["Lu", 0.645, 0.6666, 0.6934], ["Lu", 0.4692, 0.7022, 0.756], ["O", 0.2994, 0.7143, 0.7928], ["Lu", 0.1594, 0.5184, 0.6995], ["Be", 0.2558, 0.2196, 0.8978], ["Be", 0.3054, 0.8487, 0.7799], ["Be", 0.6569, 0.6145, 0.8465], ["O", 0.0386, 0.7136, 0.8459], ["O", 0.4898, 0.4686, 0.6744], ["O", 0.0497, 0.2196, 0.7172], ["Be", 0.0688, 0.7174, 0.7506], ["Lu", 0.3715, 0.6167, 0.8302], ["O", 0.9196, 0.4277, 0.8534], ["Lu", 0.6794, 0.1698, 0.9367], ["Lu", 0.3587, 0.1576, 0.7588], ["O", 0.849, 0.1563, 0.9605], ["O", 0.0482, 0.593, 0.7267], ["O", 0.2004, 0.3757, 0.9597], ["Lu", 0.3128, 0.0919, 0.829], ["O", 0.5106, 0.9864, 0.9565], ["O", 0.8625, 0.18, 0.6705], ["O", 0.589, 0.7136, 0.8505], ["Be", 0.5358, 0.9574, 0.8777], ["Be", 0.5524, 0.3398, 0.8291], ["O", 0.4855, 0.9671, 0.6712], ["N", 0.5869, 0.4495, 0.8572], ["Lu", 0.584, 0.4778, 0.9194], ["Be", 0.8298, 0.0687, 0.891], ["Be", 0.4711, 0.8135, 0.6829], ["O", 0.7333, 0.2506, 0.7805], ["O", 0.6192, 0.8243, 0.6719], ["Be", 0.8495, 0.326, 0.6813], ["O", 0.1517, 0.3421, 0.67], ["N", 0.8863, 0.9353, 0.7829], ["Be", 0.9227, 0.2245, 0.7346], ["O", 0.2724, 0.9506, 0.8649], ["O", 0.6226, 0.9922, 0.849], ["Lu", 0.8204, 0.7123, 0.7756], ["O", 0.182, 0.9084, 0.9566], ["Lu", 0.6633, 0.0628, 0.7064], ["N", 0.1649, 0.1512, 0.7753], ["O", 0.4769, 0.8442, 0.719], ["Be", 0.4131, 0.3805, 0.861], ["O", 0.3329, 0.1754, 0.6695], ["O", 0.3601, 0.3585, 0.9142], ["O", 0.1788, 0.7471, 0.9005], ["Be", 0.7654, 0.9546, 0.7668], ["Be", 0.0115, 0.1881, 0.6816], ["Lu", 0.3269, 0.9365, 0.7092], ["Be", 0.1628, 0.0444, 0.9481], ["Be", 0.5482, 0.7266, 0.8836], ["O", 0.7936, 0.7101, 0.8272], ["Be", 0.8419, 0.0129, 0.9516], ["Lu", 0.077, 0.5833, 0.8167], ["O", 0.2924, 0.1873, 0.9619], ["Lu", 0.3164, 0.9536, 0.9149], ["Lu", 0.957, 0.6734, 0.6957], ["Lu", 0.8338, 0.7982, 0.9282], ["Lu", 0.0636, 0.9964, 0.8737], ["Be", 0.9142, 0.7418, 0.8492], ["O", 0.4587, 0.3597, 0.7349], ["O", 0.5611, 0.2069, 0.8353], ["O", 0.6656, 0.3319, 0.9593], ["O", 0.3524, 0.6645, 0.9611], ["Be", 0.5059, 0.4479, 0.7891], ["O", 0.9501, 0.4612, 0.955], ["O", 0.8061, 0.0523, 0.7386], ["O", 0.1451, 0.4263, 0.8179], ["Be", 0.1952, 0.7889, 0.8626], ["O", 0.5483, 0.0942, 0.8976], ["Lu", 0.1945, 0.3642, 0.7753]]}, "structure_after_r2scan": {"lattice_angstrom": [[9.567, 5.524, 0.0], [-9.567, 5.524, 0.0], [0.0, 0.0, 44.531]], "sites_fractional": [["Ga", 0.9964, 0.4979, 0.6291], ["Ga", 0.1653, 0.8373, 0.6317], ["Ga", 0.0024, 0.0032, 0.6312], ["Ga", 0.1653, 0.3347, 0.6287], ["Ga", 0.3303, 0.6662, 0.6305], ["Ga", 0.3341, 0.1682, 0.6286], ["Ga", 0.4956, 0.4917, 0.6316], ["Ga", 0.6589, 0.8309, 0.6304], ["Ga", 0.4971, 0.9957, 0.63], ["Ga", 0.6731, 0.3281, 0.6282], ["Ga", 0.8288, 0.6697, 0.6276], ["Ga", 0.8342, 0.1629, 0.6289], ["N", 0.1636, 0.6683, 0.6168], ["N", 0.332, 0.999, 0.6158], ["N", 0.1673, 0.1691, 0.6147], ["N", 0.3341, 0.5006, 0.6163], ["N", 0.4948, 0.8299, 0.6147], ["N", 0.5053, 0.3324, 0.6158], ["N", 0.6575, 0.6629, 0.6158], ["N", 0.8315, 0.994, 0.6164], ["N", 0.6658, 0.1585, 0.6146], ["N", 0.8324, 0.5022, 0.615], ["N", 0.0004, 0.8367, 0.6157], ["N", 0.9981, 0.3331, 0.6144], ["Ga", 0.1666, 0.6676, 0.5724], ["Ga", 0.3332, 0.9994, 0.572], ["Ga", 0.1664, 0.1668, 0.5715], ["Ga", 0.334, 0.5005, 0.5722], ["Ga", 0.4994, 0.833, 0.5716], ["Ga", 0.5009, 0.3338, 0.5718], ["Ga", 0.6644, 0.6661, 0.572], ["Ga", 0.8332, 0.9987, 0.5722], ["Ga", 0.6663, 0.1648, 0.5713], ["Ga", 0.8334, 0.5004, 0.5714], ["Ga", 0.001, 0.8347, 0.572], ["Ga", 0.9999, 0.3333, 0.5712], ["N", 0.0, 0.5, 0.5574], ["N", 0.1667, 0.8333, 0.5574], ["N", 0.0, 0.0, 0.5574], ["N", 0.1667, 0.3333, 0.5574], ["N", 0.3333, 0.6667, 0.5574], ["N", 0.3333, 0.1667, 0.5574], ["N", 0.5, 0.5, 0.5574], ["N", 0.6667, 0.8333, 0.5574], ["N", 0.5, 0.0, 0.5574], ["N", 0.6667, 0.3333, 0.5574], ["N", 0.8333, 0.6667, 0.5574], ["N", 0.8333, 0.1667, 0.5574], ["Ga", 0.0, 0.5, 0.5134], ["Ga", 0.1667, 0.8333, 0.5134], ["Ga", 0.0, 0.0, 0.5134], ["Ga", 0.1667, 0.3333, 0.5134], ["Ga", 0.3333, 0.6667, 0.5134], ["Ga", 0.3333, 0.1667, 0.5134], ["Ga", 0.5, 0.5, 0.5134], ["Ga", 0.6667, 0.8333, 0.5134], ["Ga", 0.5, 0.0, 0.5134], ["Ga", 0.6667, 0.3333, 0.5134], ["Ga", 0.8333, 0.6667, 0.5134], ["Ga", 0.8333, 0.1667, 0.5134], ["N", 0.1667, 0.6667, 0.499], ["N", 0.3333, 1.0, 0.499], ["N", 0.1667, 0.1667, 0.499], ["N", 0.3333, 0.5, 0.499], ["N", 0.5, 0.8333, 0.499], ["N", 0.5, 0.3333, 0.499], ["N", 0.6667, 0.6667, 0.499], ["N", 0.8333, 1.0, 0.499], ["N", 0.6667, 0.1667, 0.499], ["N", 0.8333, 0.5, 0.499], ["N", 0.0, 0.8333, 0.499], ["N", 1.0, 0.3333, 0.499], ["Ga", 0.1667, 0.6667, 0.4551], ["Ga", 0.3333, 1.0, 0.4551], ["Ga", 0.1667, 0.1667, 0.4551], ["Ga", 0.3333, 0.5, 0.4551], ["Ga", 0.5, 0.8333, 0.4551], ["Ga", 0.5, 0.3333, 0.4551], ["Ga", 0.6667, 0.6667, 0.4551], ["Ga", 0.8333, 1.0, 0.4551], ["Ga", 0.6667, 0.1667, 0.4551], ["Ga", 0.8333, 0.5, 0.4551], ["Ga", 0.0, 0.8333, 0.4551], ["Ga", 1.0, 0.3333, 0.4551], ["N", 0.0, 0.5, 0.4407], ["N", 0.1667, 0.8333, 0.4407], ["N", 0.0, 0.0, 0.4407], ["N", 0.1667, 0.3333, 0.4407], ["N", 0.3333, 0.6667, 0.4407], ["N", 0.3333, 0.1667, 0.4407], ["N", 0.5, 0.5, 0.4407], ["N", 0.6667, 0.8333, 0.4407], ["N", 0.5, 0.0, 0.4407], ["N", 0.6667, 0.3333, 0.4407], ["N", 0.8333, 0.6667, 0.4407], ["N", 0.8333, 0.1667, 0.4407], ["Ga", 0.0, 0.5, 0.3968], ["Ga", 0.1667, 0.8333, 0.3968], ["Ga", 0.0, 0.0, 0.3968], ["Ga", 0.1667, 0.3333, 0.3968], ["Ga", 0.3333, 0.6667, 0.3968], ["Ga", 0.3333, 0.1667, 0.3968], ["Ga", 0.5, 0.5, 0.3968], ["Ga", 0.6667, 0.8333, 0.3968], ["Ga", 0.5, 0.0, 0.3968], ["Ga", 0.6667, 0.3333, 0.3968], ["Ga", 0.8333, 0.6667, 0.3968], ["Ga", 0.8333, 0.1667, 0.3968], ["N", 0.1667, 0.6667, 0.3824], ["N", 0.3333, 1.0, 0.3824], ["N", 0.1667, 0.1667, 0.3824], ["N", 0.3333, 0.5, 0.3824], ["N", 0.5, 0.8333, 0.3824], ["N", 0.5, 0.3333, 0.3824], ["N", 0.6667, 0.6667, 0.3824], ["N", 0.8333, 1.0, 0.3824], ["N", 0.6667, 0.1667, 0.3824], ["N", 0.8333, 0.5, 0.3824], ["N", 0.0, 0.8333, 0.3824], ["N", 1.0, 0.3333, 0.3824], ["H", 0.3333, 1.0, 0.3595], ["H", 0.1667, 0.1667, 0.3595], ["H", 0.3333, 0.5, 0.3595], ["H", 0.5, 0.8333, 0.3595], ["H", 0.6667, 0.6667, 0.3595], ["H", 0.6667, 0.1667, 0.3595], ["H", 0.8333, 0.5, 0.3595], ["H", 0.0, 0.8333, 0.3595], ["H", 1.0, 0.3333, 0.3595], ["Ga", 0.998, 0.4981, 0.9971], ["Ga", 0.1717, 0.8415, 0.9965], ["Ga", 0.0057, 0.0009, 0.0013], ["Ga", 0.1719, 0.3353, 0.0009], ["Ga", 0.3339, 0.6644, 0.0026], ["Ga", 0.3347, 0.1692, 0.002], ["Ga", 0.5002, 0.5, 0.0019], ["Ga", 0.6799, 0.8397, 0.0024], ["Ga", 0.5005, 0.9962, 0.9988], ["Ga", 0.6664, 0.3365, 0.0009], ["Ga", 0.8341, 0.663, 0.9985], ["Ga", 0.8417, 0.1696, 0.0016], ["N", 0.1652, 0.6694, 0.0121], ["N", 0.3389, 0.002, 0.0142], ["N", 0.1667, 0.1683, 0.0161], ["N", 0.3348, 0.4998, 0.0165], ["N", 0.5057, 0.834, 0.0142], ["N", 0.5021, 0.3339, 0.0159], ["N", 0.6706, 0.6672, 0.0142], ["N", 0.8421, 0.0054, 0.0164], ["N", 0.669, 0.1664, 0.0127], ["N", 0.8358, 0.5001, 0.0145], ["N", 0.001, 0.8304, 0.0134], ["N", 0.0059, 0.3387, 0.0142], ["Ga", 0.1649, 0.6672, 0.057], ["Ga", 0.3338, 0.9997, 0.0579], ["Ga", 0.1662, 0.1671, 0.059], ["Ga", 0.3332, 0.4994, 0.0593], ["Ga", 0.5009, 0.834, 0.0583], ["Ga", 0.5002, 0.3331, 0.0589], ["Ga", 0.6677, 0.6664, 0.0582], ["Ga", 0.8352, 0.0011, 0.0593], ["Ga", 0.6664, 0.1664, 0.0577], ["Ga", 0.8342, 0.5005, 0.058], ["Ga", 0.0002, 0.8323, 0.0575], ["Ga", 0.0015, 0.3351, 0.0581], ["N", 0.0, 0.5, 0.0727], ["N", 0.1667, 0.8333, 0.0727], ["N", 0.0, 0.0, 0.0727], ["N", 0.1667, 0.3333, 0.0727], ["N", 0.3333, 0.6667, 0.0727], ["N", 0.3333, 0.1667, 0.0727], ["N", 0.5, 0.5, 0.0727], ["N", 0.6667, 0.8333, 0.0727], ["N", 0.5, 0.0, 0.0727], ["N", 0.6667, 0.3333, 0.0727], ["N", 0.8333, 0.6667, 0.0727], ["N", 0.8333, 0.1667, 0.0727], ["Ga", 0.0, 0.5, 0.1166], ["Ga", 0.1667, 0.8333, 0.1166], ["Ga", 0.0, 0.0, 0.1166], ["Ga", 0.1667, 0.3333, 0.1166], ["Ga", 0.3333, 0.6667, 0.1166], ["Ga", 0.3333, 0.1667, 0.1166], ["Ga", 0.5, 0.5, 0.1166], ["Ga", 0.6667, 0.8333, 0.1166], ["Ga", 0.5, 0.0, 0.1166], ["Ga", 0.6667, 0.3333, 0.1166], ["Ga", 0.8333, 0.6667, 0.1166], ["Ga", 0.8333, 0.1667, 0.1166], ["N", 0.1667, 0.6667, 0.131], ["N", 0.3333, 1.0, 0.131], ["N", 0.1667, 0.1667, 0.131], ["N", 0.3333, 0.5, 0.131], ["N", 0.5, 0.8333, 0.131], ["N", 0.5, 0.3333, 0.131], ["N", 0.6667, 0.6667, 0.131], ["N", 0.8333, 1.0, 0.131], ["N", 0.6667, 0.1667, 0.131], ["N", 0.8333, 0.5, 0.131], ["N", 0.0, 0.8333, 0.131], ["N", 1.0, 0.3333, 0.131], ["Ga", 0.1667, 0.6667, 0.175], ["Ga", 0.3333, 1.0, 0.175], ["Ga", 0.1667, 0.1667, 0.175], ["Ga", 0.3333, 0.5, 0.175], ["Ga", 0.5, 0.8333, 0.175], ["Ga", 0.5, 0.3333, 0.175], ["Ga", 0.6667, 0.6667, 0.175], ["Ga", 0.8333, 1.0, 0.175], ["Ga", 0.6667, 0.1667, 0.175], ["Ga", 0.8333, 0.5, 0.175], ["Ga", 0.0, 0.8333, 0.175], ["Ga", 1.0, 0.3333, 0.175], ["N", 0.0, 0.5, 0.1893], ["N", 0.1667, 0.8333, 0.1893], ["N", 0.0, 0.0, 0.1893], ["N", 0.1667, 0.3333, 0.1893], ["N", 0.3333, 0.6667, 0.1893], ["N", 0.3333, 0.1667, 0.1893], ["N", 0.5, 0.5, 0.1893], ["N", 0.6667, 0.8333, 0.1893], ["N", 0.5, 0.0, 0.1893], ["N", 0.6667, 0.3333, 0.1893], ["N", 0.8333, 0.6667, 0.1893], ["N", 0.8333, 0.1667, 0.1893], ["Ga", 0.0, 0.5, 0.2333], ["Ga", 0.1667, 0.8333, 0.2333], ["Ga", 0.0, 0.0, 0.2333], ["Ga", 0.1667, 0.3333, 0.2333], ["Ga", 0.3333, 0.6667, 0.2333], ["Ga", 0.3333, 0.1667, 0.2333], ["Ga", 0.5, 0.5, 0.2333], ["Ga", 0.6667, 0.8333, 0.2333], ["Ga", 0.5, 0.0, 0.2333], ["Ga", 0.6667, 0.3333, 0.2333], ["Ga", 0.8333, 0.6667, 0.2333], ["Ga", 0.8333, 0.1667, 0.2333], ["N", 0.1667, 0.6667, 0.2477], ["N", 0.3333, 1.0, 0.2477], ["N", 0.1667, 0.1667, 0.2477], ["N", 0.3333, 0.5, 0.2477], ["N", 0.5, 0.8333, 0.2477], ["N", 0.5, 0.3333, 0.2477], ["N", 0.6667, 0.6667, 0.2477], ["N", 0.8333, 1.0, 0.2477], ["N", 0.6667, 0.1667, 0.2477], ["N", 0.8333, 0.5, 0.2477], ["N", 0.0, 0.8333, 0.2477], ["N", 1.0, 0.3333, 0.2477], ["H", 0.3333, 1.0, 0.2706], ["H", 0.1667, 0.1667, 0.2706], ["H", 0.3333, 0.5, 0.2706], ["H", 0.5, 0.8333, 0.2706], ["H", 0.6667, 0.6667, 0.2706], ["H", 0.6667, 0.1667, 0.2706], ["H", 0.8333, 0.5, 0.2706], ["H", 0.0, 0.8333, 0.2706], ["H", 1.0, 0.3333, 0.2706], ["Be", 0.2761, 0.6632, 0.8924], ["O", 0.8186, 0.6919, 0.668], ["Be", 0.8276, 0.4851, 0.9466], ["Lu", 0.5956, 0.062, 0.8035], ["Be", 0.6149, 0.5037, 0.7432], ["O", 0.4763, 0.4737, 0.9617], ["O", 0.8193, 0.2115, 0.898], ["O", 0.7025, 0.2988, 0.6682], ["O", 0.2476, 0.6602, 0.8549], ["O", 0.3779, 0.9952, 0.7915], ["O", 0.515, 0.1226, 0.7227], ["Be", 0.3376, 0.3308, 0.9495], ["O", 0.1519, 0.8611, 0.6739], ["Be", 0.8531, 0.2321, 0.7845], ["N", 0.2172, 0.514, 0.9106], ["O", 0.9772, 0.4821, 0.6707], ["O", 0.9732, 0.7823, 0.7362], ["Lu", 0.6948, 0.3067, 0.8722], ["Lu", 0.0231, 0.329, 0.9264], ["Lu", 0.974, 0.6269, 0.8852], ["O", 0.3232, 0.2109, 0.8648], ["Lu", 0.7531, 0.9039, 0.8265], ["O", 0.2147, 0.0568, 0.9123], ["N", 0.9377, 0.8048, 0.8843], ["Lu", 0.5275, 0.7899, 0.9393], ["N", 0.4673, 0.8057, 0.8948], ["Be", 0.24, 0.4123, 0.8876], ["O", 0.0075, 0.0017, 0.9593], ["O", 0.0738, 0.9788, 0.8325], ["O", 0.8706, 0.0098, 0.9157], ["O", 0.0987, 0.2643, 0.8861], ["O", 0.0411, 0.0521, 0.672], ["O", 0.6218, 0.8854, 0.7826], ["O", 0.4214, 0.5184, 0.7903], ["O", 0.7888, 0.4674, 0.9105], ["O", 0.2823, 0.4827, 0.7328], ["O", 0.3256, 0.6755, 0.6725], ["O", 0.6574, 0.4865, 0.7769], ["O", 0.8199, 0.6292, 0.9565], ["Be", 0.2667, 0.5196, 0.9439], ["O", 0.7275, 0.4905, 0.718], ["N", 0.2262, 0.0743, 0.7191], ["O", 0.44, 0.288, 0.8033], ["Lu", 0.9761, 0.2792, 0.8472], ["Lu", 0.2817, 0.3062, 0.7051], ["O", 0.9809, 0.3157, 0.7642], ["O", 0.2303, 0.8279, 0.7498], ["O", 0.3527, 0.4638, 0.8631], ["O", 0.8328, 0.1498, 0.813], ["Lu", 0.0217, 0.0149, 0.74], ["O", 0.8761, 0.0502, 0.8608], ["Lu", 0.8363, 0.4261, 0.7512], ["Lu", 0.5523, 0.3021, 0.6965], ["Be", 0.042, 0.0241, 0.7995], ["O", 0.8402, 0.2865, 0.7158], ["O", 0.6253, 0.6858, 0.9122], ["N", 0.6416, 0.6699, 0.741], ["O", 0.7281, 0.875, 0.9618], ["Be", 0.1788, 0.0406, 0.6836], ["O", 0.9747, 0.6186, 0.7793], ["Lu", 0.6445, 0.6601, 0.6937], ["Lu", 0.4704, 0.6962, 0.7555], ["O", 0.3012, 0.7084, 0.793], ["Lu", 0.1612, 0.5158, 0.6998], ["Be", 0.3263, 0.1998, 0.8991], ["Be", 0.3051, 0.8398, 0.7792], ["Be", 0.6791, 0.6153, 0.8465], ["O", 0.078, 0.7455, 0.8434], ["O", 0.4892, 0.4632, 0.674], ["O", 0.0514, 0.2141, 0.7173], ["Be", 0.0704, 0.7109, 0.7503], ["Lu", 0.3854, 0.6154, 0.8302], ["O", 0.9179, 0.4387, 0.8529], ["Lu", 0.6754, 0.1761, 0.9378], ["Lu", 0.3581, 0.1519, 0.76], ["O", 0.8586, 0.1602, 0.9599], ["O", 0.0473, 0.5869, 0.7264], ["O", 0.1971, 0.363, 0.9587], ["Lu", 0.3168, 0.0726, 0.8312], ["O", 0.5109, 0.9802, 0.9561], ["O", 0.8641, 0.1763, 0.6702], ["O", 0.5999, 0.7047, 0.8516], ["Be", 0.4795, 0.9101, 0.8667], ["Be", 0.5575, 0.3293, 0.8271], ["O", 0.4874, 0.9637, 0.6709], ["N", 0.5993, 0.4448, 0.8551], ["Lu", 0.5969, 0.4804, 0.9236], ["Be", 0.8308, 0.0781, 0.8911], ["Be", 0.4729, 0.8111, 0.6829], ["O", 0.7236, 0.2416, 0.7758], ["O", 0.6192, 0.8184, 0.6716], ["Be", 0.8514, 0.3225, 0.6811], ["O", 0.1528, 0.3397, 0.6702], ["N", 0.8874, 0.9301, 0.7837], ["Be", 0.9248, 0.2202, 0.7341], ["O", 0.3492, 0.9408, 0.863], ["O", 0.5808, 0.9385, 0.8414], ["Lu", 0.824, 0.7074, 0.7761], ["O", 0.1944, 0.9028, 0.9574], ["Lu", 0.6644, 0.0598, 0.7068], ["N", 0.1639, 0.1436, 0.7782], ["O", 0.4789, 0.8393, 0.7185], ["Be", 0.4264, 0.3782, 0.8614], ["O", 0.3336, 0.1694, 0.6698], ["O", 0.384, 0.3381, 0.9152], ["O", 0.1847, 0.7448, 0.8992], ["Be", 0.7669, 0.9473, 0.7661], ["Be", 0.0135, 0.1844, 0.6818], ["Lu", 0.3265, 0.9331, 0.7088], ["Be", 0.1764, 0.0374, 0.9484], ["Be", 0.5607, 0.7274, 0.8841], ["O", 0.8159, 0.7183, 0.8278], ["Be", 0.8698, 0.0256, 0.9508], ["Lu", 0.0873, 0.5894, 0.8162], ["O", 0.3002, 0.1819, 0.9626], ["Lu", 0.3364, 0.9447, 0.917], ["Lu", 0.9577, 0.6706, 0.696], ["Lu", 0.8492, 0.8051, 0.9266], ["Lu", 0.0562, 0.0403, 0.8785], ["Be", 0.9684, 0.8063, 0.845], ["O", 0.4598, 0.3557, 0.7356], ["O", 0.5681, 0.1984, 0.8348], ["O", 0.673, 0.3489, 0.9591], ["O", 0.3439, 0.6547, 0.9619], ["Be", 0.5053, 0.4375, 0.7891], ["O", 0.956, 0.4628, 0.956], ["O", 0.8086, 0.0482, 0.7385], ["O", 0.1393, 0.4199, 0.8177], ["Be", 0.2209, 0.7869, 0.8622], ["O", 0.5372, 0.1455, 0.9032], ["Lu", 0.1928, 0.3575, 0.7764]]}, "definitions": "The barrier for holes is the channel's valence edge less the insulator's, and that for electrons is the insulator's conduction edge less the channel's. By our own rule, the glass's valence edge passes over one filled level for every 20 anions, which in oxides usually puts it 0.2 to 0.7 eV under the highest, and with nitrogen can put it further. Its conduction edge passes over up to as many empty levels that are spread over fewer than ten atoms.", "run_times": ["r²SCAN and HSE06 on the channel's crystal (4 atoms): 11 s on 16 vCPUs (Intel Xeon).", "melt, quench and vibrations of the glass with PET-MAD, 6 runs (118 atoms): 2,245 to 2,839 s each on 4 vCPUs (AMD EPYC).", "r²SCAN relaxation of the glass in the DFT code, 6 runs (118 atoms): 145 to 430 s each on 16 vCPUs (AMD EPYC, Intel Xeon).", "levels of the glass in the DFT code, once with HSE06 and twice with dielectric-dependent PBE0, 6 runs (118 atoms): 361 to 1,123 s each on 16 vCPUs (AMD EPYC, Intel Xeon).", "melt and quench of the insulator on the channel with PET-MAD, 10 runs (299 atoms): 792 to 2,206 s each on 16 vCPUs (AMD EPYC, Intel Xeon).", "r²SCAN relaxation of the stack in the DFT code, 10 runs (389 atoms): 479 to 1,383 s each on 16 vCPUs (AMD EPYC, Intel Xeon)."]}